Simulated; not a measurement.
{"capacitor": "A film of polar (Pca2₁) HfO₂ (001), 8 cation planes thick, at the polar bulk's lattice, between Zr-ended ZrN(111) electrodes", "model": "It's a periodic stack at 0 K, which starts as one domain with abrupt, coherent interfaces, though the search may move their outermost anions. One slab of the electrode joins the film's top to the next image's bottom, which shorts the capacitor. The cell's area is 52.3 Å², each plane has 4 of the film's cations, and the electrodes are strained onto it. Unless a change is named, the film starts stoichiometric, with each face ending in half of a plane of O, one for each outermost cation. Polarisation is counted from the cubic fluorite's, with every O kept between its two planes of cations.", "method": "Plane-wave PAW DFT in VASP 6.6.1 at 520 eV, with 3 irreducible k-points, Gaussian smearing of 0.15 eV and no spin. For each face the learned potential PET-MAD proposed structures, from a basin-hopping search of the registry and the outermost atoms' places, at one orientation of the electrode. Where it found several low ones, they were ranked by three DFT steps each, in a film of 6 cation planes whose middle was held as in the bulk. The whole stack's atoms and its third cell vector were then relaxed in r²SCAN+rVV10, with PET-MAD proposing the steps. Every other method is a single point on that structure. A barrier is the distance from the Fermi level to the film's band edge, extrapolated to its outermost cations along the straight line of the electrostatic potential at its middle's atoms, whose slope is the field. In a polar (001) fluorite that line is fitted with a tail from each face, which falls to 31% a plane, so its field is the one that the middle would have without the faces' distortions. r²SCAN+rVV10's edges are those of a crystal that repeats the film's middle, on a Γ-centred mesh and without spin–orbit coupling. Each other method's edges are those, moved by its difference from r²SCAN+rVV10 in the bulk. r²SCAN+rVV10, PBEsol, LDA and RPBE, whose gaps are too small, are each self-consistent in the whole stack, as is TASK, whose gap is wider. The values with HSE06's edges keep r²SCAN+rVV10's potential and Fermi level in the stack. The polarisation is the Berry phase of the crystal that repeats the middle, and the displacement field adds the electrons' response to the film's field, by PBEsol's optical permittivity. A layer's offset is null where it lacks a fifth or more of the bulk's anions. A contact is a pair within 1.2 times the sum of its covalent radii, and isn't a bond where anions lie between two metals.", "known_errors": "These ideal interfaces miss our marks against measured ones, which are rough, oxidised and full of defects. Our 52 barriers with HSE06's edges are a mean of 0.6 eV (28%) off, counting three that we couldn't calculate as wholly wrong, and their changes between electrodes 0.47 eV (94%), with 71% of signs right. In GaN the Fermi level always came out too near the valence band, by up to 1.2 eV. In our own tests, HSE06 in the whole stack differed from its edges alone by a mean of 0.15 eV, and by up to 0.7 (25%). An electrode twice as thick moved two stacks' barriers by up to 0.07 eV (3%), and Quantum ESPRESSO matched VASP's PBEsol barriers to a mean of 0.01 eV (under 1%). The barriers' changes on switching also miss our mark. Eight are a mean of 0.7 eV (130%) from measured ones, which is worse than guessing no change. SrRuO₃'s screening length on BaTiO₃ is 2.1 and 3.4 times two measured ones. An electrode twice as thick moved two stacks' changes by 0.05 eV (14 and 10%). Faces of nearly the same energy can have very different barriers, and the search can miss a lower one. Between HfO₂, Hf₀.₅Zr₀.₅O₂ and ZrO₂ on one electrode, beyond the usual shift between those films, 30% of the barriers differed by over 0.25 eV (14% of their mean), and the worst by 2.5 eV, which can reverse the change on switching. So such a difference may come from the face that was found, and not from the film or electrode.", "numerical_checks": "The relaxation took 8 DFT points, and left a largest force of 0.027 eV/Å. With the faces' tails fitted, r²SCAN+rVV10's voltage across the film, as the top's barrier less the bottom's, is -0.49 V, where a plain line gives -0.54. A single point with spin ended with no moment over 0.05 µB. A finer k-mesh moves PBEsol's barriers by up to 0.003 eV (0.1% of its gap), and the voltage across the film from -0.377 to -0.374 V (by 1%).", "doubts": ["The electrode is strained by up to 6.9%."], "the_film's_bulk": {"lattice": "stress-free", "atoms_in_its_cell": 12, "that_cell's_r²SCAN+rVV10_edges_A": [5.221, 5.012, 5.035], "angles_deg": [90.0, 90.0, 90.0], "gaps_eV": {"r²SCAN+rVV10": 4.95, "PBEsol": 4.36, "LDA": 4.28, "RPBE": 4.54, "TASK": 5.82, "HSE06": 6.12}, "the_polar_phase's_r²SCAN+rVV10_polarisation_across_the_film_uC_per_cm2": 54.8, "its_PBEsol_optical_permittivity": 5.0}, "the_electrodes": {"crystal": "rock-salt ZrN", "face": "Zr-ended ZrN(111)", "r²SCAN+rVV10_bulk_a_b_c_A": [4.577, 4.577, 4.577], "principal_strains_to_fit_the_film_percent": [3.2, -6.9], "atomic_planes": 7, "atoms_in_its_first_plane": {"Zr": 6}}, "on_switching": {"about": "The downward state is the upward one inverted. Each polarity has its own lowest interfaces, so these include any change in their bonding or registry, which a real electrode may not follow. The effective screening length is ε₀ times the barrier's change over the displacement field's, and is negative where that bonding outweighs the imperfect screening.", "either_electrode": {"electron_barrier_with_the_polarisation_pointing_away_less_towards_it_eV": {"r²SCAN+rVV10": 0.49, "PBEsol": 0.38, "LDA": 0.33, "RPBE": 0.43, "TASK": 0.63, "the_methods_agree_in_sign": "yes", "PBEsol_on_a_finer_k-mesh": 0.37}, "r²SCAN+rVV10_effective_screening_length_A": 0.044}}, "polarised_upwards": {"outcome": "It stays polar, with 92% of the bulk's polarisation across its middle.", "between_the_outermost_cation_planes_A": 17.51, "barriers_at_the_bottom_and_top_eV": {"HSE06's edges on r²SCAN+rVV10's line-up": {"for_electrons": [1.57, 1.08], "for_holes": [4.53, 5.02]}, "r²SCAN+rVV10": {"for_electrons": [1.15, 0.66], "for_holes": [3.78, 4.27]}, "PBEsol": {"for_electrons": [0.98, 0.6], "for_holes": [3.37, 3.74]}, "LDA": {"for_electrons": [0.9, 0.57], "for_holes": [3.36, 3.69]}, "RPBE": {"for_electrons": [1.07, 0.64], "for_holes": [3.46, 3.88]}, "TASK": {"for_electrons": [1.48, 0.85], "for_holes": [4.33, 4.95]}, "PBEsol_on_a_finer_k-mesh": {"for_electrons": [0.98, 0.6], "for_holes": [3.37, 3.74]}}, "upward_field_in_the_film_MV_per_cm": {"r²SCAN+rVV10": -2.8, "PBEsol": -2.2, "LDA": -1.9, "RPBE": -2.4, "TASK": -3.6}, "r²SCAN+rVV10_in_the_middle": {"upward_polarisation_of_its_structure_at_no_field_uC_per_cm2": 50.4, "upward_displacement_field_uC_per_cm2": 49.1, "strain_across_the_film_percent": 0.1}, "r²SCAN+rVV10_cation_planes_from_the_bottom": {"height_A": [0.0, 2.48, 5.01, 7.53, 10.05, 12.57, 15.11, 17.51], "cations'_offset_above_their_layer's_anions_A": [null, 0.25, 0.26, 0.27, 0.27, 0.26, 0.26, null], "that_offset_in_the_bulk_A": [0.29, 0.29, 0.29, 0.29, 0.29, 0.29, 0.29, 0.29], "states_at_the_Fermi_level_per_eV_and_cation": [0.27, 0.021, 0.0012, 0.00021, 0.0007, 0.008, 0.041, 0.23], "nearest_phase_of_each_pair_of_neighbouring_layers": ["polar upwards", "polar upwards", "polar upwards", "polar upwards", "polar upwards", "polar upwards, but distorted", "polar upwards, but distorted"], "cations'_mean_Bader_charge_e": [2.18, 2.66, 2.66, 2.66, 2.66, 2.65, 2.62, 1.69]}, "r²SCAN+rVV10_interfaces": {"bottom": {"outermost_cations_to_the_electrode's_first_plane_A": 2.88, "that_plane's_buckling_A": 0.21, "outermost_non-metals'_heights_beyond_those_cations_A": {"O": [1.38, 1.39, 1.63, 1.64]}, "contacts_from_the_film_to_the_electrode": [{"pair": "O–Zr", "per_nm2": 22.9, "shortest_and_mean_A": [2.2, 2.3]}, {"pair": "Hf–Zr", "per_nm2": 26.7, "shortest_and_mean_A": [3.12, 3.59]}], "Bader_charge_of_the_electrode's_nearer_half_e_per_nm2": 6.24, "outermost_non-metals'_mean_Bader_charges_e": {"O": -1.41}, "search": "PET-MAD relaxed 192 structures, and DFT tried 4. In J/m² over the chosen one they had 0.00, 0.00, 0.21, 0.31 in r²SCAN+rVV10, roughly, and 0.00, 0.16, 0.21, 0.25 on PET-MAD."}, "top": {"outermost_cations_to_the_electrode's_first_plane_A": 2.69, "that_plane's_buckling_A": 0.29, "outermost_non-metals'_heights_beyond_those_cations_A": {"O": [1.2, 1.21, 1.42, 1.43]}, "contacts_from_the_film_to_the_electrode": [{"pair": "O–Zr", "per_nm2": 22.9, "shortest_and_mean_A": [2.2, 2.32]}, {"pair": "Hf–Zr", "per_nm2": 24.8, "shortest_and_mean_A": [3.02, 3.37]}], "the_film_is_reconstructed_here": "Its atoms under the outermost cations lie up to 0.9 Å from the bulk's sites.", "Bader_charge_of_the_electrode's_nearer_half_e_per_nm2": 6.55, "outermost_non-metals'_mean_Bader_charges_e": {"O": -1.4}, "search": "PET-MAD relaxed 192 structures, and DFT tried 4. In J/m² over the chosen one they had 0.00, 0.23, 0.21, 0.20 in r²SCAN+rVV10, roughly, and 0.00, 0.21, 0.21, 0.41 on PET-MAD."}}, "r²SCAN+rVV10_structure": {"formula": "O64Hf32Zr24N18", "cell_A": [[5.221, 0.0, 0.0], [0.0, 10.024, 0.0], [1.008, -0.785, 31.122]], "only_these_atoms_are_printed": "those from 0.7 Å inside the outermost cations' planes to 3.7 Å outside", "atoms_x_y_z_A": "Zr 4.29 5.44 -2.98; Zr 1.68 7.07 -2.97; Zr 1.73 3.82 -2.89; Zr 4.34 8.69 -2.86; Zr 4.36 2.13 -2.80; Zr 1.75 0.35 -2.76; O 0.81 5.46 -1.64; O 3.43 7.04 -1.63; O 3.52 3.94 -1.39; O 0.89 8.58 -1.38; Hf 5.04 10.02 -0.03; Hf 2.43 2.53 -0.03; Hf 4.97 4.96 0.03; Hf 2.37 7.62 0.03; Hf 2.34 0.29 17.39; Hf 4.92 7.22 17.41; Hf 4.59 2.82 17.63; Hf 2.00 4.76 17.63; O 1.22 6.55 18.71; O 3.83 1.05 18.72; O 3.85 8.08 18.93; O 1.26 9.62 18.95; Zr 0.19 4.72 20.04; Zr 2.81 2.93 20.08; Zr 2.89 6.41 20.20; Zr 0.29 1.23 20.24; Zr 0.35 8.03 20.32; Zr 2.97 9.63 20.33"}}, "run_times": ["r²SCAN+rVV10 relaxation of the film's bulk crystal in VASP (12 atoms): 678 s on 32 vCPUs (AMD EPYC).", "r²SCAN+rVV10, PBEsol, LDA, RPBE, TASK band edges of the film's bulk crystal in VASP (12 atoms): 100 s on 32 vCPUs (AMD EPYC).", "HSE06 band edges of the film's bulk crystal in VASP (12 atoms): 1,671 s on 32 vCPUs (AMD EPYC).", "r²SCAN+rVV10 Berry phases and PBEsol optical permittivity of the film's bulk crystal in VASP (12 atoms): 1,045 s on 32 vCPUs (AMD EPYC).", "r²SCAN+rVV10 relaxation of an electrode's bulk crystal in VASP (8 atoms): 993 s on 16 vCPUs (AMD EPYC).", "search for an interface's structure with the learned potential PET-MAD, 2 runs (90 atoms): 391 to 435 s each on 32 vCPUs (AMD EPYC, Intel Xeon).", "first relaxation of a capacitor with the learned potential PET-MAD, 8 runs (114 to 138 atoms): 13 to 21 s each on 8 vCPUs (AMD EPYC, Intel Xeon).", "r²SCAN+rVV10 relaxation of a capacitor in VASP, with steps from PET-MAD, 9 runs (114 to 138 atoms): 1,432 to 4,346 s each on 32 vCPUs (AMD EPYC, Intel Xeon).", "r²SCAN+rVV10 single point of a capacitor in VASP, with Bader charges by critic2 (138 atoms): 636 s on 32 vCPUs (AMD EPYC).", "PBEsol, LDA, RPBE single points of a capacitor in VASP (138 atoms): 1,186 s on 32 vCPUs (AMD EPYC).", "PBEsol single point of a capacitor in VASP (138 atoms): 909 s on 32 vCPUs (Intel Xeon).", "r²SCAN+rVV10 single point of a capacitor with spin in VASP (138 atoms): 2,494 s on 32 vCPUs (Intel Xeon).", "TASK single point of a capacitor in VASP (138 atoms): 655 s on 32 vCPUs (Intel Xeon).", "r²SCAN+rVV10 band edges and Berry phase of a crystal that repeats the film's middle in VASP (12 atoms): 219 s on 32 vCPUs (AMD EPYC)."]}